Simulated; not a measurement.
{"formula": "La6NiZn5", "space_group": "Immm", "property": "optical response and colour of a metal", "method": {"name": "r²SCAN", "program": "dft", "known_error": "In our tests on 21 metals, its reflectance near 633 nm missed the measured one by 4 percentage points in the median, but by 19 to 28 in copper, TiN and AuAl₂, and in an earlier test by 38 in VN."}, "notes": ["The spectrum is that of independent particles, without local fields or spin–orbit coupling. The free electrons' damping isn't calculated, but taken as 0.1 eV. The transitions between bands are smeared by 0.1 eV, and their lifetimes, which would smooth peaks and dips, are left out.", "A reflectance is a flat surface's at normal incidence, and the colour is that of its mirror reflection in daylight. They and ε are means over polarisations. The film is free-standing and has that mean ε, and the sunlight is AM1.5G. The sphere is far smaller than the wavelength, and a value for a range is a mean over photon energy. The dip is the lowest clear local minimum from 390 to 750 nm, and its place is only rough.", "r²SCAN misplaces the f levels of La, so the transitions from or to them are unreliable.", "The lowest plasmon is taken as the first energy at which ε₁ rises through zero with an ε₂ under 2, or under 5 if that zero is sharp. The strongest peak of energy loss can lie far higher. Over 8 eV ε₁ often grazes zero, so the plasmon can be many eV wide, and another zero could have counted. Its energy hasn't been tested against measurement."], "structure": {"cell": {"a": 5.249, "b": 7.432, "c": 15.748}, "sites": [["La", "4g", 0, 0.2339, 0], ["La", "8l", 0, 0.2612, 0.3412], ["Ni", "2b", 0, 0.5, 0.5], ["Zn", "2c", 0.5, 0.5, 0], ["Zn", "4i", 0, 0, 0.1829], ["Zn", "4j", 0.5, 0, 0.3294]], "relaxed_in": "r²SCAN", "starting_structure": "a calculated one from the Alexandria database"}, "values": {"unscreened_plasma_energy_of_free_electrons_eV": 3.23, "least_unscreened_plasma_energy_over_polarisations_eV": 3.12, "polarisation_of_plasmon_and_onset": "none, as they are those of the mean ε", "lowest_plasmon_eV": 11.84, "interband_onset_eV": null, "reflectance_percent": {"450 nm": 62, "550 nm": 61, "633 nm": 58, "650 nm": 57}, "permittivity_at_633_nm": {"ε1": -3.0, "ε2": 22}, "dip_in_reflectance": {"wavelength_nm": 660, "reflectance_percent": 57}, "interband_ε2": {"0.5 eV": 84, "0.75 eV": 40, "1 eV": 29, "1.25 eV": 29, "1.5 eV": 25, "2 eV": 21, "3 eV": 9.2, "5 eV": 6.9}, "plasmonic_quality_−ε1/ε2_at_633_nm": 0.14, "colour_CIELAB": {"L*": 82, "a*": -4, "b*": -1, "C*": 4}, "sunlight_absorbed_by_an_opaque_piece_percent": 37, "daylight_through_a_10_nm_film_percent": 21, "width_of_hyperbolic_range_eV": 0.0, "absorption_of_a_small_sphere_in_water_um2_per_um3": {"400 to 700 nm": 18, "700 to 1350 nm": 5.5}, "mean_interband_ε2_from_800_to_2500_nm": 37}, "ground_state": {"method": "r²SCAN", "program": "dft", "energy_above_hull_meV_per_atom": 20, "magnetic_order": "none"}, "notes_on_the_results": {"notes": ["The free electrons' plasma energy is 3.23 eV (3.3 along a, 3.2 along b and 3.1 along c). With the transitions between bands, the lowest plasmon lies at 11.84 eV, where the mean ε₁ rises through zero and ε₂, with the free electrons' part, is 0.40.", "The mean ε₂ of the transitions between bands is already over 1 at 0.3 eV, the lowest energy that is looked at, so no onset is given. A clear window, in which it stays under 1 just above the plasmon, is looked for only where the plasmon lies under 5 eV.", "At 633 nm, depending on the polarisation, it reflects 58% along a, 58% along b and 56% along c, a contrast of 2 points.", "The absorption of a small sphere of it in water has no strong, clear peak between 0.5 and 5 eV, but rises to 76 μm² per μm³ by 5 eV. The sphere's plasmon needs ε₁ near −3.5 and a small ε₂."]}, "run_times": {"this_property": ["r²SCAN single point with independent-particle optics (12 atoms, 192 k-points, 96-point k-mesh for the optics, 235 bands, k·p interpolation between the k-points): 4.0 min on 4 vCPUs (Intel Xeon)."]}}